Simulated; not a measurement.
{"formula": "Zr2CuSb3", "space_group": "P-4m2", "property": "plasma frequency and Fermi velocity", "method": {"name": "r²SCAN", "program": "The DFT code and BoltzTraP2 26.3.1", "known_error": "In our tests on 28 metals, its plasma frequencies missed the measured ones by 13% in the median and were mostly too high, most of all in the magnets Fe and FeSn, at 1.7 and 2.6 times the measured."}, "notes": ["BoltzTraP2 interpolated the bands from 164 irreducible k-points. The sums over the Fermi surface are at 300 K, without spin–orbit coupling. The plasma frequency is Drude's, unscreened. All electrons are taken to have one mean free path λ, which isn't calculated. Correlations that make electrons heavier are left out."], "structure": {"cell": {"a": 3.926, "c": 8.633}, "sites": [["Zr", "2g", 0, 0.5, 0.2634], ["Cu", "1a", 0, 0, 0], ["Sb", "1b", 0.5, 0.5, 0], ["Sb", "2g", 0, 0.5, 0.6232]], "relaxed_in": "r²SCAN", "starting_structure": "a measured one from the Crystallography Open Database"}, "values": {"plasma_frequency_eV": 3.5, "rms_fermi_velocity_1e5_m_per_s": 5.0, "resistivity_times_mean_free_path_1e-16_ohm_m2": 23.0, "lowest_plasma_frequency_eV": 1.8, "highest_plasma_frequency_eV": 4.09, "resistivity_times_mean_free_path_along_best_axis_1e-16_ohm_m2": 17.7, "resistivity_times_mean_free_path_along_worst_axis_1e-16_ohm_m2": 56.5}, "ground_state": {"method": "r²SCAN", "program": "dft", "energy_above_hull_meV_per_atom": 65, "magnetic_order": "none"}, "notes_on_the_results": {"notes": ["The plasma frequency is 4.09 eV in the ab plane and 1.80 along c, with a root mean square of 3.50.", "The resistivity times λ is 17.7 × 10⁻¹⁶ Ω m² in the ab plane and 56.5 along c, with a harmonic mean of 23.0."]}, "run_times": {"this_property": ["r²SCAN single point with band energies, 2 runs (6 atoms, 384 k-points): 16 s (bands at 72 k-points) and 42 s (bands at 164 k-points) on 4 vCPUs (AMD EPYC).", "r²SCAN single point with band energies (6 atoms, 384 k-points, bands at 320 k-points): 27 s on 16 vCPUs (AMD EPYC).", "BoltzTraP2, band interpolation and Boltzmann transport, 2 runs (6 atoms, 4 bands): 3 s (72 irreducible k-points) and 4 s (164 irreducible k-points) on 4 vCPUs (Intel Xeon).", "Together these used 12 vCPU-minutes."]}}